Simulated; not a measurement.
{"formula": "Lu(OH)2Cl", "space_group": "P2_1/m", "property": "band gap under pressure", "method": {"name": "r²SCAN+rVV10, from cells of slightly less and more volume with the shape and atoms relaxed, at 0 K", "program": "dft", "known_error": "In our tests of r²SCAN on nine mostly stiff crystals without moments, the gap's dE/d ln V was on average 1.0 eV from the measured one and its dE/dP 7 meV per GPa, though a soft crystal's error per GPa can be many times that."}, "notes": ["Its molecules, chains or layers are only weakly bound to one another, so the modulus, and any slope per GPa, is rough.", "The remaining notes are on the crystal's structure and ground state.", "The gap in r²SCAN+rVV10 is typically 20 to 30% too narrow, by our tests."], "caution": "Some of these results are doubtful; see the notes after them.", "values": {"gap_slope_with_pressure_meV_per_GPa": -5.9, "gap_slope_with_log_volume_eV": 0.36, "least_direct_gap_slope_with_log_volume_eV": 0.36, "hydrostatic_bulk_modulus_GPa": 61.2}, "structure": {"cell": {"a": 6.13, "b": 3.493, "c": 6.518, "beta": 104.91}, "sites": [["Lu", "2e", 0.2203, 0.25, 0.3927], ["O", "2e", 0.0437, 0.25, 0.6603], ["O", "2e", 0.6053, 0.25, 0.4069], ["H", "2e", 0.133, 0.25, 0.8064], ["H", "2e", 0.6269, 0.25, 0.2648], ["Cl", "2e", 0.7267, 0.25, 0.9238]], "relaxed_in": "r²SCAN+rVV10", "starting_structure": "a measured one from the Crystallography Open Database"}, "ground_state": {"method": "r²SCAN+rVV10", "program": "dft", "energy_above_hull_meV_per_atom": 0, "band_gap_eV": 5.32, "magnetic_order": "none"}, "notes_on_the_results": {"notes": ["With 2% less and more volume (steps of 0.02 in ln V), and the shape and atoms relaxed, the pressure changes by +1.31 and −1.14 GPa, which is a bulk modulus of 61.2 GPa. Each 1% of volume changes a by 0.40%, b by 0.11% and c by 0.40%, and the angles too.", "The r²SCAN+rVV10 gap changes by −6 meV when squeezed and by +9 meV when stretched, so dE/d ln V is 0.36 eV and dE/dP is −5.9 meV per GPa.", "The gap stays direct, so the least direct gap has nearly the same slope.", "A slope of under 1 eV in the volume is within the method's error, so even its sign is unsure."]}, "run_times": {"this_property": ["r²SCAN+rVV10 relaxation in a fixed cell, 9 runs (12 atoms, 294 k-points): from 9 s (1 step) to 25 s (6 steps) on 16 vCPUs (AMD EPYC), summing to 2.3 min.", "r²SCAN+rVV10 single point with band energies, 3 runs (12 atoms, 72 k-points, bands at 77 k-points): 6 to 9 s each on 16 vCPUs (AMD EPYC), summing to 22 s.", "Together these used 43 vCPU-minutes."]}}